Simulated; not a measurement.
{"series": "Core levels after adsorption of SiH3(NiPr2) on the metals, nitrides and oxides that meet in selective deposition", "what_changes": "the surface", "about": "These values are gathered from the members' own records, and the series may have further members that aren't given here. A pair of members is compared in the methods that have both. The methods disagree on it if two put it in opposite orders, each by more than any stated margin, and it's otherwise too close to tell if one is within that margin. Signs are counted likewise. A percentage is null where the mean size is within the margin. Agreement between methods doesn't show that they're right.", "quantities": [{"quantity": "Si 2p3/2 binding energy from the Fermi level, in eV", "methods_and_checks": ["Plane-wave PAW DFT in VASP 6.6.1, as the difference of total energies with and without a core hole, corrected on a surface for the hole's periodic images. Each functional takes the same structure, which r²SCAN+rVV10 in our DFT code relaxed, mostly from a learned potential's proposal. Each element's binding energies are tied to one measured line, so the functionals' agreement on their size shows little, and it's their changes between members that test them. The runs have a frozen core, and on our test molecules r²SCAN's 2p shifts of Al, Si, P and S were on average 6 to 7% larger than all-electron PySCF's, by up to 0.6 eV, and some metals' were off by as large a share or more. A small shift whose initial- and final-state parts nearly cancel can be off by a larger one. A member with unlike atoms of an element gives the sort that its note names. Unless the quantity names an element, that atom can be of another element from one member to the next, as the one that binds comes first. Outside metals each face has its own zero, its vacuum level, so a change of binding energy between faces includes that of their potentials, and spectra wouldn't show it as it stands. Members can differ in their site and coverage, and their own records have the known errors."], "members": [{"member": "bare Cu(111)", "note": "2p3/2 of Si in SiH3(NiPr2), bonded to 3 H and N, and to 2 Cu of the surface; its sort is unchecked against measurements", "r²SCAN": 100.46, "RPBE": 100.47, "PBEsol": 100.44}, {"member": "bare Ru(0001)", "note": "2p3/2 of Si in SiH3(NiPr2), bonded to 3 H and N; its own record has a doubt; its sort is unchecked against measurements. With a hole in every cell the work function is under 2 eV, so the species probably draws too many electrons.", "r²SCAN": 101.04, "RPBE": 101.05, "PBEsol": 100.88}, {"member": "Ru(0001), with a quarter layer of O in hcp hollows (2×2)", "note": "2p3/2 of Si in SiH3(NiPr2), bonded to 3 H and N, and to Ru of the surface; its sort is unchecked against measurements", "r²SCAN": 100.53, "RPBE": 100.55, "PBEsol": 100.47}, {"member": "bare Mo(110)", "note": "2p3/2 of Si in SiH3(NiPr2), bonded to 3 H and N, and to 3 Mo of the surface; its sort is unchecked against measurements", "r²SCAN": 100.38, "RPBE": 100.39, "PBEsol": 100.39}, {"member": "Mo(110), with half a layer of O in threefold hollows (2×1)", "note": "2p3/2 of Si in SiH3(NiPr2), bonded to 3 H and N; its sort is unchecked against measurements", "r²SCAN": 100.67, "RPBE": 100.68, "PBEsol": 100.6}, {"member": "bare W(110)", "note": "2p3/2 of Si in SiH3(NiPr2), bonded to N and 3 H, and to 3 W of the surface; its own record has a doubt; its sort is unchecked against measurements", "r²SCAN": 100.36, "RPBE": 100.38, "PBEsol": 100.38}, {"member": "bare TiN(100)", "note": "2p3/2 of Si in SiH3(NiPr2), bonded to 3 H and N, and to N of the surface; its sort is unchecked against measurements", "r²SCAN": 101.68, "RPBE": 101.55, "PBEsol": 101.47}], "agreement": {"margin": 0.1, "all methods": {"on_each_member's_sign": {"agree": 7, "disagree": 0}, "on_each_pair's_order": {"agree": 15, "disagree": 0, "too_close_to_tell": 6}}, "RPBE against r²SCAN": {"on_each_member's_sign": {"agree": 7, "disagree": 0}, "on_each_pair's_order": {"agree": 17, "disagree": 0, "too_close_to_tell": 4}, "mean_difference": -0.00714, "mean_absolute_difference_as_percent_of_the_mean_size": 0.0, "mean_absolute_difference_in_changes_between_members_as_percent_of_their_mean_size": 8.6}, "PBEsol against r²SCAN": {"on_each_member's_sign": {"agree": 7, "disagree": 0}, "on_each_pair's_order": {"agree": 15, "disagree": 0, "too_close_to_tell": 6}, "mean_difference": -0.07, "mean_absolute_difference_as_percent_of_the_mean_size": 0.1, "mean_absolute_difference_in_changes_between_members_as_percent_of_their_mean_size": 19.7}}}, {"quantity": "shift from free SiH3(NiPr2)'s Si bonded to 3 H and N, in eV", "methods_and_checks": ["Plane-wave PAW DFT in VASP 6.6.1, as the difference of total energies with and without a core hole, corrected on a surface for the hole's periodic images. Each functional takes the same structure, which r²SCAN+rVV10 in our DFT code relaxed, mostly from a learned potential's proposal. Each element's binding energies are tied to one measured line, so the functionals' agreement on their size shows little, and it's their changes between members that test them. The runs have a frozen core, and on our test molecules r²SCAN's 2p shifts of Al, Si, P and S were on average 6 to 7% larger than all-electron PySCF's, by up to 0.6 eV, and some metals' were off by as large a share or more. A small shift whose initial- and final-state parts nearly cancel can be off by a larger one. A member with unlike atoms of an element gives the sort that its note names. Unless the quantity names an element, that atom can be of another element from one member to the next, as the one that binds comes first. Outside metals each face has its own zero, its vacuum level, so a change of binding energy between faces includes that of their potentials, and spectra wouldn't show it as it stands. Members can differ in their site and coverage, and their own records have the known errors."], "members": [{"member": "bare Cu(111)", "note": "2p3/2 of Si in SiH3(NiPr2), bonded to 3 H and N, and to 2 Cu of the surface; counted from free SiH3(NiPr2)'s Si bonded to 3 H and N; its sort is unchecked against measurements", "r²SCAN": -1.1, "RPBE": -1.27, "PBEsol": -1.02}, {"member": "bare Ru(0001)", "note": "2p3/2 of Si in SiH3(NiPr2), bonded to 3 H and N; counted from free SiH3(NiPr2)'s Si bonded to 3 H and N; its own record has a doubt; its sort is unchecked against measurements. With a hole in every cell the work function is under 2 eV, so the species probably draws too many electrons.", "r²SCAN": -0.33, "RPBE": -0.44, "PBEsol": -0.33}, {"member": "Ru(0001), with a quarter layer of O in hcp hollows (2×2)", "note": "2p3/2 of Si in SiH3(NiPr2), bonded to 3 H and N, and to Ru of the surface; counted from free SiH3(NiPr2)'s Si bonded to 3 H and N; its sort is unchecked against measurements", "r²SCAN": -0.67, "RPBE": -0.77, "PBEsol": -0.61}, {"member": "bare Mo(110)", "note": "2p3/2 of Si in SiH3(NiPr2), bonded to 3 H and N, and to 3 Mo of the surface; counted from free SiH3(NiPr2)'s Si bonded to 3 H and N; its sort is unchecked against measurements", "r²SCAN": -1.4, "RPBE": -1.51, "PBEsol": -1.26}, {"member": "Mo(110), with half a layer of O in threefold hollows (2×1)", "note": "2p3/2 of Si in SiH3(NiPr2), bonded to 3 H and N; counted from free SiH3(NiPr2)'s Si bonded to 3 H and N; its sort is unchecked against measurements", "r²SCAN": -0.64, "RPBE": -0.76, "PBEsol": -0.62}, {"member": "bare W(110)", "note": "2p3/2 of Si in SiH3(NiPr2), bonded to N and 3 H, and to 3 W of the surface; counted from free SiH3(NiPr2)'s Si bonded to 3 H and N; its own record has a doubt; its sort is unchecked against measurements", "r²SCAN": -1.14, "RPBE": -1.29, "PBEsol": -1.09}, {"member": "bare TiN(100)", "note": "2p3/2 of Si in SiH3(NiPr2), bonded to 3 H and N, and to N of the surface; counted from free SiH3(NiPr2)'s Si bonded to 3 H and N; its sort is unchecked against measurements", "r²SCAN": -2.03, "RPBE": -2.18, "PBEsol": -2.0}, {"member": "hydroxylated monoclinic HfO₂(-111), with 2.3 terminal OH and 2.3 bridging OH per nm²", "note": "2p3/2 of Si in SiH3(NiPr2), bonded to 3 H and N, and to O of the surface; counted from free SiH3(NiPr2)'s Si bonded to 3 H and N; its sort is unchecked against measurements", "r²SCAN": -0.52, "HSE06": -0.46, "PBEsol": -0.61}, {"member": "amorphous SiO₂ with 4.1 OH per nm²", "note": "2p3/2 of Si in SiH3(NiPr2) (which has no bond to the surface), bonded to 3 H and N; counted from free SiH3(NiPr2)'s Si bonded to 3 H and N; its sort is unchecked against measurements", "r²SCAN": 0.11, "HSE06": 0.11, "PBEsol": 0.07}, {"member": "α-cristobalite SiO₂(101) with 4.9 single silanols per nm²", "note": "2p3/2 of Si in SiH3(NiPr2) (which has no bond to the surface), bonded to 3 H and N; counted from free SiH3(NiPr2)'s Si bonded to 3 H and N; its sort is unchecked against measurements", "r²SCAN": 0.33, "HSE06": 0.33, "PBEsol": 0.3}], "agreement": {"margin": 0.1, "all methods": {"on_each_member's_sign": {"agree": 9, "disagree": 0, "too_close_to_tell": 1}, "on_each_pair's_order": {"agree": 41, "disagree": 0, "too_close_to_tell": 4}}, "PBEsol against r²SCAN": {"on_each_member's_sign": {"agree": 9, "disagree": 0, "too_close_to_tell": 1}, "on_each_pair's_order": {"agree": 41, "disagree": 0, "too_close_to_tell": 4}, "mean_difference": 0.022, "mean_absolute_difference_as_percent_of_the_mean_size": 6.5, "mean_absolute_difference_in_changes_between_members_as_percent_of_their_mean_size": 9.4}, "RPBE against r²SCAN": {"on_each_member's_sign": {"agree": 7, "disagree": 0}, "on_each_pair's_order": {"agree": 19, "disagree": 0, "too_close_to_tell": 2}, "mean_difference": -0.13, "mean_absolute_difference_as_percent_of_the_mean_size": 12.4, "mean_absolute_difference_in_changes_between_members_as_percent_of_their_mean_size": 4.7}, "HSE06 against r²SCAN": {"on_each_member's_sign": {"agree": 3, "disagree": 0}, "on_each_pair's_order": {"agree": 3, "disagree": 0}, "mean_difference": 0.02, "mean_absolute_difference_as_percent_of_the_mean_size": 6.2, "mean_absolute_difference_in_changes_between_members_as_percent_of_their_mean_size": 7.1}}}, {"quantity": "N 1s binding energy from the Fermi level, in eV", "methods_and_checks": ["Plane-wave PAW DFT in VASP 6.6.1, as the difference of total energies with and without a core hole, corrected on a surface for the hole's periodic images. Each functional takes the same structure, which r²SCAN+rVV10 in our DFT code relaxed, mostly from a learned potential's proposal. Each element's binding energies are tied to one measured line, so the functionals' agreement on their size shows little, and it's their changes between members that test them. The runs have a frozen core, and on our test molecules r²SCAN's 2p shifts of Al, Si, P and S were on average 6 to 7% larger than all-electron PySCF's, by up to 0.6 eV, and some metals' were off by as large a share or more. A small shift whose initial- and final-state parts nearly cancel can be off by a larger one. A member with unlike atoms of an element gives the sort that its note names. Unless the quantity names an element, that atom can be of another element from one member to the next, as the one that binds comes first. Outside metals each face has its own zero, its vacuum level, so a change of binding energy between faces includes that of their potentials, and spectra wouldn't show it as it stands. Members can differ in their site and coverage, and their own records have the known errors."], "members": [{"member": "bare Cu(111)", "note": "1s of N in SiH3(NiPr2), bonded to 2 C and Si; its sort is unchecked against measurements", "r²SCAN": 398.08, "RPBE": 398.11, "PBEsol": 398.18}, {"member": "bare Ru(0001)", "note": "1s of N in SiH3(NiPr2), bonded to 2 C and Si; its sort is unchecked against measurements", "r²SCAN": 398.22, "RPBE": 398.23, "PBEsol": 398.26}, {"member": "Ru(0001), with a quarter layer of O in hcp hollows (2×2)", "note": "1s of N in SiH3(NiPr2), bonded to 2 C and Si; its own record has a doubt; its sort is unchecked against measurements. With a hole in every cell the work function is under 2 eV, so the species probably draws too many electrons.", "r²SCAN": 398.01, "RPBE": 398.09, "PBEsol": 398.14}, {"member": "bare Mo(110)", "note": "1s of N in SiH3(NiPr2), bonded to 2 C and Si, and to Mo of the surface; its sort is unchecked against measurements", "r²SCAN": 398.64, "RPBE": 398.66, "PBEsol": 398.79}, {"member": "Mo(110), with half a layer of O in threefold hollows (2×1)", "note": "1s of N in SiH3(NiPr2), bonded to 2 C and Si; its own record has a doubt; its sort is unchecked against measurements. With a hole in every cell the work function is under 2 eV, so the species probably draws too many electrons.", "r²SCAN": 398.25, "RPBE": 398.33, "PBEsol": 398.38}, {"member": "bare W(110)", "note": "1s of N in SiH3(NiPr2), bonded to 2 C and Si; its own record has a doubt; its sort is unchecked against measurements", "r²SCAN": 397.99, "RPBE": 398.06, "PBEsol": 398.18}, {"member": "bare TiN(100)", "note": "1s of N in SiH3(NiPr2), bonded to 2 C and Si; its own record has a doubt; its sort is unchecked against measurements. With a hole in every cell the work function is under 2 eV, so the species probably draws too many electrons.", "r²SCAN": 399.3, "RPBE": 399.23, "PBEsol": 399.3}], "agreement": {"margin": 0.1, "all methods": {"on_each_member's_sign": {"agree": 7, "disagree": 0}, "on_each_pair's_order": {"agree": 15, "disagree": 0, "too_close_to_tell": 6}}, "RPBE against r²SCAN": {"on_each_member's_sign": {"agree": 7, "disagree": 0}, "on_each_pair's_order": {"agree": 17, "disagree": 0, "too_close_to_tell": 4}, "mean_difference": 0.0314, "mean_absolute_difference_as_percent_of_the_mean_size": 0.0, "mean_absolute_difference_in_changes_between_members_as_percent_of_their_mean_size": 11.9}, "PBEsol against r²SCAN": {"on_each_member's_sign": {"agree": 7, "disagree": 0}, "on_each_pair's_order": {"agree": 15, "disagree": 0, "too_close_to_tell": 6}, "mean_difference": 0.106, "mean_absolute_difference_as_percent_of_the_mean_size": 0.0, "mean_absolute_difference_in_changes_between_members_as_percent_of_their_mean_size": 15.3}}}, {"quantity": "shift from free SiH3(NiPr2)'s N bonded to 2 C and Si, in eV", "methods_and_checks": ["Plane-wave PAW DFT in VASP 6.6.1, as the difference of total energies with and without a core hole, corrected on a surface for the hole's periodic images. Each functional takes the same structure, which r²SCAN+rVV10 in our DFT code relaxed, mostly from a learned potential's proposal. Each element's binding energies are tied to one measured line, so the functionals' agreement on their size shows little, and it's their changes between members that test them. The runs have a frozen core, and on our test molecules r²SCAN's 2p shifts of Al, Si, P and S were on average 6 to 7% larger than all-electron PySCF's, by up to 0.6 eV, and some metals' were off by as large a share or more. A small shift whose initial- and final-state parts nearly cancel can be off by a larger one. A member with unlike atoms of an element gives the sort that its note names. Unless the quantity names an element, that atom can be of another element from one member to the next, as the one that binds comes first. Outside metals each face has its own zero, its vacuum level, so a change of binding energy between faces includes that of their potentials, and spectra wouldn't show it as it stands. Members can differ in their site and coverage, and their own records have the known errors."], "members": [{"member": "bare Cu(111)", "note": "1s of N in SiH3(NiPr2), bonded to 2 C and Si; counted from free SiH3(NiPr2)'s N bonded to 2 C and Si; its sort is unchecked against measurements", "r²SCAN": -0.7, "RPBE": -0.88, "PBEsol": -0.7}, {"member": "bare Ru(0001)", "note": "1s of N in SiH3(NiPr2), bonded to 2 C and Si; counted from free SiH3(NiPr2)'s N bonded to 2 C and Si; its sort is unchecked against measurements", "r²SCAN": -0.36, "RPBE": -0.49, "PBEsol": -0.37}, {"member": "Ru(0001), with a quarter layer of O in hcp hollows (2×2)", "note": "1s of N in SiH3(NiPr2), bonded to 2 C and Si; counted from free SiH3(NiPr2)'s N bonded to 2 C and Si; its own record has a doubt; its sort is unchecked against measurements. With a hole in every cell the work function is under 2 eV, so the species probably draws too many electrons.", "r²SCAN": -0.41, "RPBE": -0.48, "PBEsol": -0.36}, {"member": "bare Mo(110)", "note": "1s of N in SiH3(NiPr2), bonded to 2 C and Si, and to Mo of the surface; counted from free SiH3(NiPr2)'s N bonded to 2 C and Si; its sort is unchecked against measurements", "r²SCAN": -0.36, "RPBE": -0.49, "PBEsol": -0.28}, {"member": "Mo(110), with half a layer of O in threefold hollows (2×1)", "note": "1s of N in SiH3(NiPr2), bonded to 2 C and Si; counted from free SiH3(NiPr2)'s N bonded to 2 C and Si; its own record has a doubt; its sort is unchecked against measurements. With a hole in every cell the work function is under 2 eV, so the species probably draws too many electrons.", "r²SCAN": -0.29, "RPBE": -0.36, "PBEsol": -0.27}, {"member": "bare W(110)", "note": "1s of N in SiH3(NiPr2), bonded to 2 C and Si; counted from free SiH3(NiPr2)'s N bonded to 2 C and Si; its own record has a doubt; its sort is unchecked against measurements", "r²SCAN": -0.73, "RPBE": -0.85, "PBEsol": -0.71}, {"member": "bare TiN(100)", "note": "1s of N in SiH3(NiPr2), bonded to 2 C and Si; counted from free SiH3(NiPr2)'s N bonded to 2 C and Si; its own record has a doubt; its sort is unchecked against measurements. With a hole in every cell the work function is under 2 eV, so the species probably draws too many electrons.", "r²SCAN": -1.62, "RPBE": -1.74, "PBEsol": -1.61}, {"member": "hydroxylated monoclinic HfO₂(-111), with 2.3 terminal OH and 2.3 bridging OH per nm²", "note": "1s of N in SiH3(NiPr2), bonded to 2 C and Si; counted from free SiH3(NiPr2)'s N bonded to 2 C and Si; its sort is unchecked against measurements", "r²SCAN": -0.67, "HSE06": -0.62, "PBEsol": -0.67}, {"member": "amorphous SiO₂ with 4.1 OH per nm²", "note": "1s of N in SiH3(NiPr2) (which has no bond to the surface), bonded to 2 C and Si; counted from free SiH3(NiPr2)'s N bonded to 2 C and Si; its sort is unchecked against measurements", "r²SCAN": 0.36, "HSE06": 0.39, "PBEsol": 0.33}, {"member": "α-cristobalite SiO₂(101) with 4.9 single silanols per nm²", "note": "1s of N in SiH3(NiPr2) (which has no bond to the surface), bonded to 2 C and Si; counted from free SiH3(NiPr2)'s N bonded to 2 C and Si; its sort is unchecked against measurements", "r²SCAN": 0.48, "HSE06": 0.49, "PBEsol": 0.47}], "agreement": {"margin": 0.1, "all methods": {"on_each_member's_sign": {"agree": 10, "disagree": 0}, "on_each_pair's_order": {"agree": 35, "disagree": 0, "too_close_to_tell": 10}}, "PBEsol against r²SCAN": {"on_each_member's_sign": {"agree": 10, "disagree": 0}, "on_each_pair's_order": {"agree": 36, "disagree": 0, "too_close_to_tell": 9}, "mean_difference": 0.013, "mean_absolute_difference_as_percent_of_the_mean_size": 3.8, "mean_absolute_difference_in_changes_between_members_as_percent_of_their_mean_size": 5.5}, "RPBE against r²SCAN": {"on_each_member's_sign": {"agree": 7, "disagree": 0}, "on_each_pair's_order": {"agree": 15, "disagree": 0, "too_close_to_tell": 6}, "mean_difference": -0.117, "mean_absolute_difference_as_percent_of_the_mean_size": 18.3, "mean_absolute_difference_in_changes_between_members_as_percent_of_their_mean_size": 9.1}, "HSE06 against r²SCAN": {"on_each_member's_sign": {"agree": 3, "disagree": 0}, "on_each_pair's_order": {"agree": 2, "disagree": 0, "too_close_to_tell": 1}, "mean_difference": 0.03, "mean_absolute_difference_as_percent_of_the_mean_size": 6.0, "mean_absolute_difference_in_changes_between_members_as_percent_of_their_mean_size": 3.5}}}, {"quantity": "C 1s binding energy from the Fermi level, in eV", "methods_and_checks": ["Plane-wave PAW DFT in VASP 6.6.1, as the difference of total energies with and without a core hole, corrected on a surface for the hole's periodic images. Each functional takes the same structure, which r²SCAN+rVV10 in our DFT code relaxed, mostly from a learned potential's proposal. Each element's binding energies are tied to one measured line, so the functionals' agreement on their size shows little, and it's their changes between members that test them. The runs have a frozen core, and on our test molecules r²SCAN's 2p shifts of Al, Si, P and S were on average 6 to 7% larger than all-electron PySCF's, by up to 0.6 eV, and some metals' were off by as large a share or more. A small shift whose initial- and final-state parts nearly cancel can be off by a larger one. A member with unlike atoms of an element gives the sort that its note names. Unless the quantity names an element, that atom can be of another element from one member to the next, as the one that binds comes first. Outside metals each face has its own zero, its vacuum level, so a change of binding energy between faces includes that of their potentials, and spectra wouldn't show it as it stands. Members can differ in their site and coverage, and their own records have the known errors."], "members": [{"member": "bare Cu(111)", "note": "1s of C in SiH3(NiPr2), bonded to H, N and 2 C; its own record has a doubt; its sort is unchecked against measurements. With a hole in every cell the work function is under 2 eV, so the species probably draws too many electrons.", "r²SCAN": 285.68, "RPBE": 285.68, "PBEsol": 285.66}, {"member": "bare Ru(0001)", "note": "1s of C in SiH3(NiPr2), bonded to H, N and 2 C; the mean of 1 at 285.40 and 1 at 285.35 in r²SCAN; its sort is unchecked against measurements", "r²SCAN": 285.37, "RPBE": 285.34, "PBEsol": 285.32}, {"member": "Ru(0001), with a quarter layer of O in hcp hollows (2×2)", "note": "1s of C in SiH3(NiPr2), bonded to H, N and 2 C; its own record has a doubt; its sort is unchecked against measurements. With a hole in every cell the work function is under 2 eV, so the species probably draws too many electrons.", "r²SCAN": 285.71, "RPBE": 285.77, "PBEsol": 285.72}, {"member": "bare Mo(110)", "note": "1s of C in SiH3(NiPr2), bonded to H, N and 2 C; its sort is unchecked against measurements", "r²SCAN": 285.8, "RPBE": 285.76, "PBEsol": 285.78}, {"member": "Mo(110), with half a layer of O in threefold hollows (2×1)", "note": "1s of C in SiH3(NiPr2), bonded to H, N and 2 C; its own record has a doubt; its sort is unchecked against measurements. With a hole in every cell the work function is under 2 eV, so the species probably draws too many electrons.", "r²SCAN": 286.03, "RPBE": 286.2, "PBEsol": 286.08}, {"member": "bare W(110)", "note": "1s of C in SiH3(NiPr2), bonded to H, N and 2 C; its own record has a doubt; its sort is unchecked against measurements. With a hole in every cell the work function is under 2 eV, so the species probably draws too many electrons.", "r²SCAN": 285.76, "RPBE": 285.79, "PBEsol": 285.8}, {"member": "bare TiN(100)", "note": "1s of C in SiH3(NiPr2), bonded to H, N and 2 C; its own record has a doubt; its sort is unchecked against measurements. With a hole in every cell the work function is under 2 eV, so the species probably draws too many electrons.", "r²SCAN": 286.78, "RPBE": 286.71, "PBEsol": 286.66}], "agreement": {"margin": 0.1, "all methods": {"on_each_member's_sign": {"agree": 7, "disagree": 0}, "on_each_pair's_order": {"agree": 15, "disagree": 0, "too_close_to_tell": 6}}, "RPBE against r²SCAN": {"on_each_member's_sign": {"agree": 7, "disagree": 0}, "on_each_pair's_order": {"agree": 15, "disagree": 0, "too_close_to_tell": 6}, "mean_difference": 0.0171, "mean_absolute_difference_as_percent_of_the_mean_size": 0.0, "mean_absolute_difference_in_changes_between_members_as_percent_of_their_mean_size": 19.5}, "PBEsol against r²SCAN": {"on_each_member's_sign": {"agree": 7, "disagree": 0}, "on_each_pair's_order": {"agree": 16, "disagree": 0, "too_close_to_tell": 5}, "mean_difference": -0.0157, "mean_absolute_difference_as_percent_of_the_mean_size": 0.0, "mean_absolute_difference_in_changes_between_members_as_percent_of_their_mean_size": 14.3}}}, {"quantity": "shift from free SiH3(NiPr2)'s C bonded to H, N and 2 C, in eV", "methods_and_checks": ["Plane-wave PAW DFT in VASP 6.6.1, as the difference of total energies with and without a core hole, corrected on a surface for the hole's periodic images. Each functional takes the same structure, which r²SCAN+rVV10 in our DFT code relaxed, mostly from a learned potential's proposal. Each element's binding energies are tied to one measured line, so the functionals' agreement on their size shows little, and it's their changes between members that test them. The runs have a frozen core, and on our test molecules r²SCAN's 2p shifts of Al, Si, P and S were on average 6 to 7% larger than all-electron PySCF's, by up to 0.6 eV, and some metals' were off by as large a share or more. A small shift whose initial- and final-state parts nearly cancel can be off by a larger one. A member with unlike atoms of an element gives the sort that its note names. Unless the quantity names an element, that atom can be of another element from one member to the next, as the one that binds comes first. Outside metals each face has its own zero, its vacuum level, so a change of binding energy between faces includes that of their potentials, and spectra wouldn't show it as it stands. Members can differ in their site and coverage, and their own records have the known errors."], "members": [{"member": "bare Cu(111)", "note": "1s of C in SiH3(NiPr2), bonded to H, N and 2 C; counted from free SiH3(NiPr2)'s C bonded to H, N and 2 C; its own record has a doubt; its sort is unchecked against measurements. With a hole in every cell the work function is under 2 eV, so the species probably draws too many electrons.", "r²SCAN": -0.82, "RPBE": -0.99, "PBEsol": -0.85}, {"member": "bare Ru(0001)", "note": "1s of C in SiH3(NiPr2), bonded to H, N and 2 C; the mean of 1 at -0.95 and 1 at -0.92 in r²SCAN; counted from free SiH3(NiPr2)'s C bonded to H, N and 2 C (the one at 291.40 eV in r²SCAN, 1.47, 1.53 and 1.53 Å from its heavy neighbours) and free SiH3(NiPr2)'s C bonded to H, N and 2 C; its sort is unchecked against measurements", "r²SCAN": -0.94, "RPBE": -1.07, "PBEsol": -0.93}, {"member": "Ru(0001), with a quarter layer of O in hcp hollows (2×2)", "note": "1s of C in SiH3(NiPr2), bonded to H, N and 2 C; counted from free SiH3(NiPr2)'s C bonded to H, N and 2 C; its own record has a doubt; its sort is unchecked against measurements. With a hole in every cell the work function is under 2 eV, so the species probably draws too many electrons.", "r²SCAN": -0.44, "RPBE": -0.49, "PBEsol": -0.4}, {"member": "bare Mo(110)", "note": "1s of C in SiH3(NiPr2), bonded to H, N and 2 C; counted from free SiH3(NiPr2)'s C bonded to H, N and 2 C; its sort is unchecked against measurements", "r²SCAN": -0.92, "RPBE": -1.08, "PBEsol": -0.91}, {"member": "Mo(110), with half a layer of O in threefold hollows (2×1)", "note": "1s of C in SiH3(NiPr2), bonded to H, N and 2 C; counted from free SiH3(NiPr2)'s C bonded to H, N and 2 C; its own record has a doubt; its sort is unchecked against measurements. With a hole in every cell the work function is under 2 eV, so the species probably draws too many electrons.", "r²SCAN": -0.24, "RPBE": -0.18, "PBEsol": -0.2}, {"member": "bare W(110)", "note": "1s of C in SiH3(NiPr2), bonded to H, N and 2 C; counted from free SiH3(NiPr2)'s C bonded to H, N and 2 C; its own record has a doubt; its sort is unchecked against measurements. With a hole in every cell the work function is under 2 eV, so the species probably draws too many electrons.", "r²SCAN": -0.68, "RPBE": -0.81, "PBEsol": -0.72}, {"member": "bare TiN(100)", "note": "1s of C in SiH3(NiPr2), bonded to H, N and 2 C; counted from free SiH3(NiPr2)'s C bonded to H, N and 2 C; its own record has a doubt; its sort is unchecked against measurements. With a hole in every cell the work function is under 2 eV, so the species probably draws too many electrons.", "r²SCAN": -1.87, "RPBE": -1.95, "PBEsol": -1.87}, {"member": "hydroxylated monoclinic HfO₂(-111), with 2.3 terminal OH and 2.3 bridging OH per nm²", "note": "1s of C in SiH3(NiPr2), bonded to H, N and 2 C; counted from free SiH3(NiPr2)'s C bonded to H, N and 2 C; its sort is unchecked against measurements", "r²SCAN": -0.82, "HSE06": -0.79, "PBEsol": -0.84}, {"member": "amorphous SiO₂ with 4.1 OH per nm²", "note": "1s of C in SiH3(NiPr2) (which has no bond to the surface), bonded to H, N and 2 C; counted from free SiH3(NiPr2)'s C bonded to H, N and 2 C; its sort is unchecked against measurements", "r²SCAN": -0.37, "HSE06": -0.36, "PBEsol": -0.42}, {"member": "α-cristobalite SiO₂(101) with 4.9 single silanols per nm²", "note": "1s of C in SiH3(NiPr2) (which has no bond to the surface), bonded to H, N and 2 C; counted from free SiH3(NiPr2)'s C bonded to H, N and 2 C; its sort is unchecked against measurements", "r²SCAN": 0.08, "HSE06": 0.09, "PBEsol": 0.04}], "agreement": {"margin": 0.1, "all methods": {"on_each_member's_sign": {"agree": 9, "disagree": 0, "too_close_to_tell": 1}, "on_each_pair's_order": {"agree": 38, "disagree": 0, "too_close_to_tell": 7}}, "PBEsol against r²SCAN": {"on_each_member's_sign": {"agree": 9, "disagree": 0, "too_close_to_tell": 1}, "on_each_pair's_order": {"agree": 38, "disagree": 0, "too_close_to_tell": 7}, "mean_difference": -0.008, "mean_absolute_difference_as_percent_of_the_mean_size": 3.9, "mean_absolute_difference_in_changes_between_members_as_percent_of_their_mean_size": 6.6}, "RPBE against r²SCAN": {"on_each_member's_sign": {"agree": 7, "disagree": 0}, "on_each_pair's_order": {"agree": 18, "disagree": 0, "too_close_to_tell": 3}, "mean_difference": -0.0943, "mean_absolute_difference_as_percent_of_the_mean_size": 13.2, "mean_absolute_difference_in_changes_between_members_as_percent_of_their_mean_size": 15.7}, "HSE06 against r²SCAN": {"on_each_member's_sign": {"agree": 2, "disagree": 0, "too_close_to_tell": 1}, "on_each_pair's_order": {"agree": 3, "disagree": 0}, "mean_difference": 0.0167, "mean_absolute_difference_as_percent_of_the_mean_size": 3.9, "mean_absolute_difference_in_changes_between_members_as_percent_of_their_mean_size": 2.2}}}, {"quantity": "shift from free SiH3(NiPr2)'s C bonded to 3 H and C, in eV", "methods_and_checks": ["Plane-wave PAW DFT in VASP 6.6.1, as the difference of total energies with and without a core hole, corrected on a surface for the hole's periodic images. Each functional takes the same structure, which r²SCAN+rVV10 in our DFT code relaxed, mostly from a learned potential's proposal. Each element's binding energies are tied to one measured line, so the functionals' agreement on their size shows little, and it's their changes between members that test them. The runs have a frozen core, and on our test molecules r²SCAN's 2p shifts of Al, Si, P and S were on average 6 to 7% larger than all-electron PySCF's, by up to 0.6 eV, and some metals' were off by as large a share or more. A small shift whose initial- and final-state parts nearly cancel can be off by a larger one. A member with unlike atoms of an element gives the sort that its note names. Unless the quantity names an element, that atom can be of another element from one member to the next, as the one that binds comes first. Outside metals each face has its own zero, its vacuum level, so a change of binding energy between faces includes that of their potentials, and spectra wouldn't show it as it stands. Members can differ in their site and coverage, and their own records have the known errors."], "members": [{"member": "bare Cu(111)", "note": "1s of C in SiH3(NiPr2), bonded to 3 H and C; counted from free SiH3(NiPr2)'s C bonded to 3 H and C; its own record has a doubt; its sort is unchecked against measurements. With a hole in every cell the work function is under 2 eV, so the species probably draws too many electrons.", "r²SCAN": -0.87, "RPBE": -1.04, "PBEsol": -0.9}, {"member": "bare Ru(0001)", "note": "1s of C in SiH3(NiPr2), bonded to 3 H and C; counted from free SiH3(NiPr2)'s C bonded to 3 H and C; its sort is unchecked against measurements", "r²SCAN": -1.11, "RPBE": -1.23, "PBEsol": -1.11}, {"member": "Ru(0001), with a quarter layer of O in hcp hollows (2×2)", "note": "1s of C in SiH3(NiPr2), bonded to 3 H and C; counted from free SiH3(NiPr2)'s C bonded to 3 H and C; its own record has a doubt; its sort is unchecked against measurements. With a hole in every cell the work function is under 2 eV, so the species probably draws too many electrons.", "r²SCAN": -0.74, "RPBE": -0.79, "PBEsol": -0.71}, {"member": "bare Mo(110)", "note": "1s of C in SiH3(NiPr2), bonded to 3 H and C; counted from free SiH3(NiPr2)'s C bonded to 3 H and C; its sort is unchecked against measurements", "r²SCAN": -0.64, "RPBE": -0.8, "PBEsol": -0.65}, {"member": "Mo(110), with half a layer of O in threefold hollows (2×1)", "note": "1s of C in SiH3(NiPr2), bonded to 3 H and C; counted from free SiH3(NiPr2)'s C bonded to 3 H and C; its own record has a doubt; its sort is unchecked against measurements. With a hole in every cell the work function is under 2 eV, so the species probably draws too many electrons.", "r²SCAN": -0.67, "RPBE": -0.72, "PBEsol": -0.66}, {"member": "bare W(110)", "note": "1s of C in SiH3(NiPr2), bonded to 3 H and C; counted from free SiH3(NiPr2)'s C bonded to 3 H and C; its own record has a doubt; its sort is unchecked against measurements. With a hole in every cell the work function is under 2 eV, so the species probably draws too many electrons.", "r²SCAN": -0.41, "RPBE": -0.45, "PBEsol": -0.4}, {"member": "bare TiN(100)", "note": "1s of C in SiH3(NiPr2), bonded to 3 H and C; counted from free SiH3(NiPr2)'s C bonded to 3 H and C; its own record has a doubt; its sort is unchecked against measurements. With a hole in every cell the work function is under 2 eV, so the species probably draws too many electrons.", "r²SCAN": -1.33, "RPBE": -1.54, "PBEsol": -1.33}, {"member": "hydroxylated monoclinic HfO₂(-111), with 2.3 terminal OH and 2.3 bridging OH per nm²", "note": "1s of C in SiH3(NiPr2), bonded to 3 H and C; counted from free SiH3(NiPr2)'s C bonded to 3 H and C; its sort is unchecked against measurements", "r²SCAN": -0.77, "HSE06": -0.75, "PBEsol": -0.79}, {"member": "amorphous SiO₂ with 4.1 OH per nm²", "note": "1s of C in SiH3(NiPr2) (which has no bond to the surface), bonded to 3 H and C; counted from free SiH3(NiPr2)'s C bonded to 3 H and C; its sort is unchecked against measurements", "r²SCAN": -0.46, "HSE06": -0.46, "PBEsol": -0.53}, {"member": "α-cristobalite SiO₂(101) with 4.9 single silanols per nm²", "note": "1s of C in SiH3(NiPr2) (which has no bond to the surface), bonded to 3 H and C; counted from free SiH3(NiPr2)'s C bonded to 3 H and C (the one at 290.21 eV in r²SCAN, 1.53 Å from its heavy neighbour); its sort is unchecked against measurements. Of its like atoms that share a line, only the one with the hole gives the shift. They differ in the gas, so a step to another member can include a change of atom.", "r²SCAN": 0.07, "HSE06": 0.07, "PBEsol": 0.02}], "agreement": {"margin": 0.1, "all methods": {"on_each_member's_sign": {"agree": 9, "disagree": 0, "too_close_to_tell": 1}, "on_each_pair's_order": {"agree": 38, "disagree": 0, "too_close_to_tell": 7}}, "PBEsol against r²SCAN": {"on_each_member's_sign": {"agree": 9, "disagree": 0, "too_close_to_tell": 1}, "on_each_pair's_order": {"agree": 38, "disagree": 0, "too_close_to_tell": 7}, "mean_difference": -0.013, "mean_absolute_difference_as_percent_of_the_mean_size": 3.3, "mean_absolute_difference_in_changes_between_members_as_percent_of_their_mean_size": 7.9}, "RPBE against r²SCAN": {"on_each_member's_sign": {"agree": 7, "disagree": 0}, "on_each_pair's_order": {"agree": 18, "disagree": 0, "too_close_to_tell": 3}, "mean_difference": -0.114, "mean_absolute_difference_as_percent_of_the_mean_size": 13.9, "mean_absolute_difference_in_changes_between_members_as_percent_of_their_mean_size": 22.1}, "HSE06 against r²SCAN": {"on_each_member's_sign": {"agree": 2, "disagree": 0, "too_close_to_tell": 1}, "on_each_pair's_order": {"agree": 3, "disagree": 0}, "mean_difference": 0.00667, "mean_absolute_difference_as_percent_of_the_mean_size": 1.5, "mean_absolute_difference_in_changes_between_members_as_percent_of_their_mean_size": 2.4}}}, {"quantity": "shift from the substrate's own line, of a surface atom that the species has changed, in eV", "methods_and_checks": ["Plane-wave PAW DFT in VASP 6.6.1, as the difference of total energies with and without a core hole, corrected on a surface for the hole's periodic images. Each functional takes the same structure, which r²SCAN+rVV10 in our DFT code relaxed, mostly from a learned potential's proposal. Each element's binding energies are tied to one measured line, so the functionals' agreement on their size shows little, and it's their changes between members that test them. The runs have a frozen core, and on our test molecules r²SCAN's 2p shifts of Al, Si, P and S were on average 6 to 7% larger than all-electron PySCF's, by up to 0.6 eV, and some metals' were off by as large a share or more. A small shift whose initial- and final-state parts nearly cancel can be off by a larger one. A member with unlike atoms of an element gives the sort that its note names. Unless the quantity names an element, that atom can be of another element from one member to the next, as the one that binds comes first. Outside metals each face has its own zero, its vacuum level, so a change of binding energy between faces includes that of their potentials, and spectra wouldn't show it as it stands. Members can differ in their site and coverage, and their own records have the known errors."], "members": [{"member": "bare Cu(111)", "note": "2p3/2 of surface Cu bonded to H and 9 Cu, and to Si of the species; its sort is unchecked against measurements", "r²SCAN": 0.51, "RPBE": 0.5, "PBEsol": 0.51}, {"member": "bare Ru(0001)", "note": "3d5/2 of surface Ru bonded to H and 9 Ru; its sort is unchecked against measurements", "r²SCAN": -0.32, "RPBE": -0.33, "PBEsol": -0.29}, {"member": "Ru(0001), with a quarter layer of O in hcp hollows (2×2)", "note": "3d5/2 of surface Ru bonded to H and 9 Ru, and to Si of the species; its sort is unchecked against measurements", "r²SCAN": -0.4, "RPBE": -0.37, "PBEsol": -0.36}, {"member": "bare Mo(110)", "note": "3d5/2 of surface Mo bonded to 10 Mo, and to N and Si of the species; its sort is unchecked against measurements", "r²SCAN": -0.05, "RPBE": -0.08, "PBEsol": -0.07}, {"member": "Mo(110), with half a layer of O in threefold hollows (2×1)", "note": "3d5/2 of surface Mo bonded to H, O and 10 Mo; its sort is unchecked against measurements", "r²SCAN": 0.13, "RPBE": 0.1, "PBEsol": 0.09}, {"member": "bare W(110)", "note": "4f7/2 of surface W bonded to H and 10 W, and to Si of the species; its own record has a doubt; its sort is unchecked against measurements", "r²SCAN": -0.32, "RPBE": -0.3, "PBEsol": -0.3}, {"member": "bare TiN(100)", "note": "1s of surface N bonded to 5 Ti, and to Si of the species; its sort is unchecked against measurements", "r²SCAN": 0.23, "RPBE": 0.19, "PBEsol": 0.17}, {"member": "hydroxylated monoclinic HfO₂(-111), with 2.3 terminal OH and 2.3 bridging OH per nm²", "note": "1s of surface O bonded to 3 Hf, and to Si of the species; its sort is unchecked against measurements", "r²SCAN": 0.76, "HSE06": 0.76, "PBEsol": 0.69}], "agreement": {"margin": 0.1, "all methods": {"on_each_member's_sign": {"agree": 6, "disagree": 0, "too_close_to_tell": 2}, "on_each_pair's_order": {"agree": 24, "disagree": 0, "too_close_to_tell": 4}}, "PBEsol against r²SCAN": {"on_each_member's_sign": {"agree": 6, "disagree": 0, "too_close_to_tell": 2}, "on_each_pair's_order": {"agree": 24, "disagree": 0, "too_close_to_tell": 4}, "mean_difference": -0.0125, "mean_absolute_difference_as_percent_of_the_mean_size": 10.3, "mean_absolute_difference_in_changes_between_members_as_percent_of_their_mean_size": 10.1}, "RPBE against r²SCAN": {"on_each_member's_sign": {"agree": 5, "disagree": 0, "too_close_to_tell": 2}, "on_each_pair's_order": {"agree": 17, "disagree": 0, "too_close_to_tell": 4}, "mean_difference": -0.01, "mean_absolute_difference_as_percent_of_the_mean_size": 8.7, "mean_absolute_difference_in_changes_between_members_as_percent_of_their_mean_size": 7.7}}}, {"quantity": "Si 2p3/2 binding energy from the clean face's vacuum level, in eV", "methods_and_checks": ["Plane-wave PAW DFT in VASP 6.6.1, as the difference of total energies with and without a core hole, corrected on a surface for the hole's periodic images. Each functional takes the same structure, which r²SCAN+rVV10 in our DFT code relaxed, mostly from a learned potential's proposal. Each element's binding energies are tied to one measured line, so the functionals' agreement on their size shows little, and it's their changes between members that test them. The runs have a frozen core, and on our test molecules r²SCAN's 2p shifts of Al, Si, P and S were on average 6 to 7% larger than all-electron PySCF's, by up to 0.6 eV, and some metals' were off by as large a share or more. A small shift whose initial- and final-state parts nearly cancel can be off by a larger one. A member with unlike atoms of an element gives the sort that its note names. Unless the quantity names an element, that atom can be of another element from one member to the next, as the one that binds comes first. Outside metals each face has its own zero, its vacuum level, so a change of binding energy between faces includes that of their potentials, and spectra wouldn't show it as it stands. Members can differ in their site and coverage, and their own records have the known errors."], "members": [{"member": "hydroxylated monoclinic HfO₂(-111), with 2.3 terminal OH and 2.3 bridging OH per nm²", "note": "2p3/2 of Si in SiH3(NiPr2), bonded to 3 H and N, and to O of the surface; its sort is unchecked against measurements", "r²SCAN": 105.89, "HSE06": 105.98, "PBEsol": 105.78}, {"member": "amorphous SiO₂ with 4.1 OH per nm²", "note": "2p3/2 of Si in SiH3(NiPr2) (which has no bond to the surface), bonded to 3 H and N; its sort is unchecked against measurements", "r²SCAN": 106.52, "HSE06": 106.55, "PBEsol": 106.45}, {"member": "α-cristobalite SiO₂(101) with 4.9 single silanols per nm²", "note": "2p3/2 of Si in SiH3(NiPr2) (which has no bond to the surface), bonded to 3 H and N; its sort is unchecked against measurements", "r²SCAN": 106.74, "HSE06": 106.77, "PBEsol": 106.69}], "agreement": {"margin": 0.1, "all methods": {"on_each_member's_sign": {"agree": 3, "disagree": 0}, "on_each_pair's_order": {"agree": 3, "disagree": 0}}, "HSE06 against r²SCAN": {"on_each_member's_sign": {"agree": 3, "disagree": 0}, "on_each_pair's_order": {"agree": 3, "disagree": 0}, "mean_difference": 0.05, "mean_absolute_difference_as_percent_of_the_mean_size": 0.0, "mean_absolute_difference_in_changes_between_members_as_percent_of_their_mean_size": 7.1}, "PBEsol against r²SCAN": {"on_each_member's_sign": {"agree": 3, "disagree": 0}, "on_each_pair's_order": {"agree": 3, "disagree": 0}, "mean_difference": -0.0767, "mean_absolute_difference_as_percent_of_the_mean_size": 0.1, "mean_absolute_difference_in_changes_between_members_as_percent_of_their_mean_size": 7.1}}}, {"quantity": "N 1s binding energy from the clean face's vacuum level, in eV", "methods_and_checks": ["Plane-wave PAW DFT in VASP 6.6.1, as the difference of total energies with and without a core hole, corrected on a surface for the hole's periodic images. Each functional takes the same structure, which r²SCAN+rVV10 in our DFT code relaxed, mostly from a learned potential's proposal. Each element's binding energies are tied to one measured line, so the functionals' agreement on their size shows little, and it's their changes between members that test them. The runs have a frozen core, and on our test molecules r²SCAN's 2p shifts of Al, Si, P and S were on average 6 to 7% larger than all-electron PySCF's, by up to 0.6 eV, and some metals' were off by as large a share or more. A small shift whose initial- and final-state parts nearly cancel can be off by a larger one. A member with unlike atoms of an element gives the sort that its note names. Unless the quantity names an element, that atom can be of another element from one member to the next, as the one that binds comes first. Outside metals each face has its own zero, its vacuum level, so a change of binding energy between faces includes that of their potentials, and spectra wouldn't show it as it stands. Members can differ in their site and coverage, and their own records have the known errors."], "members": [{"member": "hydroxylated monoclinic HfO₂(-111), with 2.3 terminal OH and 2.3 bridging OH per nm²", "note": "1s of N in SiH3(NiPr2), bonded to 2 C and Si; its sort is unchecked against measurements", "r²SCAN": 402.96, "HSE06": 403.04, "PBEsol": 403.14}, {"member": "amorphous SiO₂ with 4.1 OH per nm²", "note": "1s of N in SiH3(NiPr2) (which has no bond to the surface), bonded to 2 C and Si; its sort is unchecked against measurements", "r²SCAN": 403.99, "HSE06": 404.05, "PBEsol": 404.13}, {"member": "α-cristobalite SiO₂(101) with 4.9 single silanols per nm²", "note": "1s of N in SiH3(NiPr2) (which has no bond to the surface), bonded to 2 C and Si; its sort is unchecked against measurements", "r²SCAN": 404.11, "HSE06": 404.16, "PBEsol": 404.27}], "agreement": {"margin": 0.1, "all methods": {"on_each_member's_sign": {"agree": 3, "disagree": 0}, "on_each_pair's_order": {"agree": 3, "disagree": 0}}, "HSE06 against r²SCAN": {"on_each_member's_sign": {"agree": 3, "disagree": 0}, "on_each_pair's_order": {"agree": 3, "disagree": 0}, "mean_difference": 0.0633, "mean_absolute_difference_as_percent_of_the_mean_size": 0.0, "mean_absolute_difference_in_changes_between_members_as_percent_of_their_mean_size": 2.6}, "PBEsol against r²SCAN": {"on_each_member's_sign": {"agree": 3, "disagree": 0}, "on_each_pair's_order": {"agree": 3, "disagree": 0}, "mean_difference": 0.16, "mean_absolute_difference_as_percent_of_the_mean_size": 0.0, "mean_absolute_difference_in_changes_between_members_as_percent_of_their_mean_size": 3.5}}}, {"quantity": "C 1s binding energy from the clean face's vacuum level, in eV", "methods_and_checks": ["Plane-wave PAW DFT in VASP 6.6.1, as the difference of total energies with and without a core hole, corrected on a surface for the hole's periodic images. Each functional takes the same structure, which r²SCAN+rVV10 in our DFT code relaxed, mostly from a learned potential's proposal. Each element's binding energies are tied to one measured line, so the functionals' agreement on their size shows little, and it's their changes between members that test them. The runs have a frozen core, and on our test molecules r²SCAN's 2p shifts of Al, Si, P and S were on average 6 to 7% larger than all-electron PySCF's, by up to 0.6 eV, and some metals' were off by as large a share or more. A small shift whose initial- and final-state parts nearly cancel can be off by a larger one. A member with unlike atoms of an element gives the sort that its note names. Unless the quantity names an element, that atom can be of another element from one member to the next, as the one that binds comes first. Outside metals each face has its own zero, its vacuum level, so a change of binding energy between faces includes that of their potentials, and spectra wouldn't show it as it stands. Members can differ in their site and coverage, and their own records have the known errors."], "members": [{"member": "hydroxylated monoclinic HfO₂(-111), with 2.3 terminal OH and 2.3 bridging OH per nm²", "note": "1s of C in SiH3(NiPr2), bonded to H, N and 2 C; its sort is unchecked against measurements", "r²SCAN": 290.54, "HSE06": 290.62, "PBEsol": 290.59}, {"member": "amorphous SiO₂ with 4.1 OH per nm²", "note": "1s of C in SiH3(NiPr2) (which has no bond to the surface), bonded to H, N and 2 C; its sort is unchecked against measurements", "r²SCAN": 290.99, "HSE06": 291.04, "PBEsol": 291.01}, {"member": "α-cristobalite SiO₂(101) with 4.9 single silanols per nm²", "note": "1s of C in SiH3(NiPr2) (which has no bond to the surface), bonded to H, N and 2 C; its sort is unchecked against measurements", "r²SCAN": 291.44, "HSE06": 291.49, "PBEsol": 291.47}], "agreement": {"margin": 0.1, "all methods": {"on_each_member's_sign": {"agree": 3, "disagree": 0}, "on_each_pair's_order": {"agree": 3, "disagree": 0}}, "HSE06 against r²SCAN": {"on_each_member's_sign": {"agree": 3, "disagree": 0}, "on_each_pair's_order": {"agree": 3, "disagree": 0}, "mean_difference": 0.06, "mean_absolute_difference_as_percent_of_the_mean_size": 0.0, "mean_absolute_difference_in_changes_between_members_as_percent_of_their_mean_size": 3.3}, "PBEsol against r²SCAN": {"on_each_member's_sign": {"agree": 3, "disagree": 0}, "on_each_pair's_order": {"agree": 3, "disagree": 0}, "mean_difference": 0.0333, "mean_absolute_difference_as_percent_of_the_mean_size": 0.0, "mean_absolute_difference_in_changes_between_members_as_percent_of_their_mean_size": 3.3}}}]}